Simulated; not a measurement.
{"formula": "TiV2O4", "space_group": "Fd-3m", "property": "quasiparticle band gap", "method": {"name": "G₀W₀ from r²SCAN, without phonons or spin–orbit coupling, but for the values that name the coupling", "program": "VASP 6.6.1", "known_error": "In our tests on 16 magnetic insulators of 3d metals, G₀W₀ from r²SCAN missed the measured gap, mostly an optical one, by 0.35 eV on average and by 1.1 at worst, and was usually too narrow."}, "notes": ["The d orbitals of V are filled as in the ground state, but neither r²SCAN nor G₀W₀ has a U.", "Whether the gap is direct is judged in the zone of the magnetic cell, which is twice as large as the crystal's primitive cell and folds its bands.", "VASP gives the quasiparticle levels, in the ground state's magnetic order, and our own scripts extrapolate them in k-points and basis and interpolate them between k-points.", "The remaining notes are on the crystal's structure and ground state.", "r²SCAN+U can choose the wrong magnetic order, or give one to a crystal that really has none."], "caution": "Some of these results are doubtful; see the notes after them.", "values": {"band_gap_eV": 1.38, "gap_type": "indirect, but nearly direct", "least_direct_gap_eV": 1.44, "numerical_error_eV": 0.17, "band_gap_with_spin_orbit_eV": 1.38, "band_gap_in_r²SCAN_eV": 0.87, "quasiparticle_weight_at_valence_top": 0.63, "quasiparticle_weight_at_conduction_bottom": 0.64}, "structure": {"origin_choice": 2, "cell": {"a": 8.521}, "sites": [["Ti", "8a", 0.125, 0.125, 0.125], ["V", "16d", 0.5, 0.5, 0.5], ["O", "32e", 0.2502, 0.2502, 0.2502]], "relaxed_in": "r²SCAN+U (U = 1.4 eV on Ti and 1 eV on V)", "starting_structure": "a calculated one from the Open Quantum Materials Database"}, "ground_state": {"method": "r²SCAN+U", "program": "our DFT code", "energy_above_hull_meV_per_atom": 0, "band_gap_eV": 1.32, "magnetic_order": "antiferromagnetic"}, "notes_on_the_results": {"notes": ["Other k-points, in another valley or along a flat band, lie so near an edge in energy that whether the gap is direct is too close to tell.", "By their charge within the atoms' spheres, at the nearest k-points that were calculated, the states at the top are 79% V d, and those at the bottom 52% Ti d and 30% V d. In these runs r²SCAN's own gap is 0.87 eV. The electrons' permittivity ε∞, in the RPA on r²SCAN's orbitals, is 8.8 on the finest mesh. The quasiparticles' weights Z are 0.63 at the top and 0.64 at the bottom.", "Convergence: meshes of 2 and 8 k-points, with the screening and the empty bands cut off at 100 eV, put the two edge states 1.47 eV apart. Extrapolating the mesh changes that by −0.01 eV, and extrapolating the basis by −0.08 eV. These steps are numerical, and only their sum is G₀W₀'s gap. The basis's effect was found by G₀W₀ from r²SCAN+U on a coarse mesh, in the chemical cell with parallel spins, with cutoffs of up to 360 eV, and carried to these states by a fit on their orbitals. The gap's numerical error is about ±0.17 eV, mostly from the basis.", "With spin–orbit coupling and the spins along c, the gap is 1.38 eV. The shifts are those of like states in PBEsol+U, at the edges' k-points and others near them in energy. They are found in a fixed potential, so any reordering of the d orbitals is left out. Self-consistent r²SCAN+U was tried first, but didn't finish, or didn't reach this state or find its like levels.", "The remaining notes are on the crystal's structure and ground state.", "In its magnetic order, a distortion strains the crystal by up to 0.4% and shifts atoms by up to 0.03 Å, which is averaged out in the structure that is given."]}, "run_times": {"this_property": ["VASP, G₀W₀@r²SCAN quasiparticle energies with ground states in r²SCAN+U and r²SCAN (28 atoms, 2 k-points, 832 bands, 100 eV screening cutoff, spin-polarised): 11 min on 16 vCPUs (AMD EPYC).", "VASP, G₀W₀@r²SCAN quasiparticle energies with ground states in r²SCAN+U and r²SCAN (28 atoms, 2×2×2 k-mesh, 832 bands, 100 eV screening cutoff, spin-polarised): 47 min on 32 vCPUs (AMD EPYC).", "VASP, ground state for G₀W₀, unfinished (14 atoms, 4 k-points): 4.1 min on 16 vCPUs (Intel Xeon).", "VASP, G₀W₀@r²SCAN+U quasiparticle energies with their ground state (14 atoms, 4 k-points, 416 bands, 100 eV screening cutoff, spin-polarised): 3.8 min on 16 vCPUs (Intel Xeon).", "VASP, G₀W₀@r²SCAN+U quasiparticle energies with their ground state, 2 runs (14 atoms, 4 k-points, spin-polarised): 20 min (1,536 bands, 260 eV screening cutoff) and 51 min (2,464 bands, 360 eV screening cutoff) on 32 vCPUs (AMD EPYC).", "VASP, r²SCAN+U band energies with and without spin–orbit coupling, including their ground state, with its SCF unconverged (28 atoms, 2 k-points, spin-polarised): 78 min on 16 vCPUs (AMD EPYC).", "VASP, PBEsol+U band energies with and without spin–orbit coupling, including ground states in r²SCAN+U and PBEsol+U (28 atoms, 2 k-points, spin-polarised): 17 min on 16 vCPUs (AMD EPYC).", "Together these used 94 vCPU-hours."]}}